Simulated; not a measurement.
{"formula": "Sr2CeNpN4", "space_group": "P2/m", "property": "Mössbauer parameters", "of": {"nucleus": "237Np"}, "method": {"name": "r²SCAN", "program": "dft", "known_error": "In our tests its isomer shifts missed 6 measured ones by 6 mm/s on average, of a range of 92."}, "notes": ["The parameters are for atoms at rest. They are calculated with harder PAW data than usual. Velocities are for the γ ray of 59.54 keV. The coupling is eQVzz, for the ground level's tabulated quadrupole moment Q of +3886 mb (Stone, IAEA, INDC(NDS)-0833, 2021).", "The isomer shift is against NpAl₂, from the density at the nucleus by a straight line that is fitted to the measured shifts of 6 sites. So few sites, of which only one is in a metal, make the known error itself unsure. The one of Np(VI) was missed by 16 mm/s when it was left out of the fit. We haven't compared this nucleus's calculated couplings with measured ones.", "Spin–orbit coupling is left out, which can move the gradients at and beside Ce and Np. In our tests it moved some heavy elements' by next to nothing, and Bi's in Bi₂Se₃ by over half.", "The gradients are those of the magnetic state, whose order, uneven filling of the orbitals or slight distortion can give a site a gradient or an asymmetry that the structure's symmetry forbids.", "The remaining notes are on the crystal's structure and ground state.", "A partly filled 5f shell has several states in r²SCAN, and a calculation can end in one that is up to 0.1 eV per atom above the lowest, with another gap and another ranking of the magnetic orders.", "The ground state's moments on neptunium are the spins alone, without the orbital moments that spin–orbit coupling brings. The real moments on neptunium, and their order, may be quite different, or they may vanish.", "r²SCAN puts the filled 5f levels of neptunium too high and the empty ones too low, so the real gap may be much wider than r²SCAN's.", "The ground state's two gaps alone don't show whether spin–orbit coupling has inverted the bands.", "r²SCAN can choose the wrong magnetic order, or give one to a crystal that really has none."], "structure": {"cell": {"a": 6.266, "b": 3.621, "c": 6.325, "beta": 109.19}, "sites": [["Sr", "1a", 0, 0, 0], ["Sr", "1e", 0.5, 0.5, 0], ["Ce", "1f", 0, 0.5, 0.5], ["Np", "1g", 0.5, 0, 0.5], ["N", "2m", 0.2396, 0, 0.705], ["N", "2n", 0.2692, 0.5, 0.2952]], "relaxed_in": "r²SCAN", "starting_structure": "a calculated one from the Alexandria database"}, "values": {"sites": {"Np": {"isomer_shift_mm_per_s": -10, "quadrupole_coupling_mm_per_s": null}}}, "ground_state": {"method": "r²SCAN", "program": "dft", "energy_above_hull_meV_per_atom": 0, "magnetic_order": "ferromagnetic"}, "notes_on_the_results": {"notes": ["At Np the calculation gives a quadrupole coupling eQVzz of +80.86 mm/s, from Vzz = +41.3 at 62° to its shortest bond (to N) and η = 0.09, with Vzz in 10²¹ V/m².", "No quadrupole coupling is given as a value, since the f shell may be partly filled, and this calculation can't be relied on for which of its orbitals are filled.", "No hyperfine field is given, since at Np it usually comes mostly from the 5f electrons' orbital moment, which needs spin–orbit coupling."]}, "run_times": {"this_property": ["r²SCAN single point with electric field gradients (8 atoms, 288 k-points, spin-polarised, 800 eV cutoff): 11 min on 16 vCPUs (Intel Xeon)."]}}